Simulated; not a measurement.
{"formula": "Ag5Pd2F12", "space_group": "P-1", "property": "electric field gradients and quadrupole couplings", "method": {"name": "r²SCAN", "program": "dft", "known_error": "In our tests on 74 crystals, none a known magnet or with a U, 83 quadrupole couplings lay typically 10% from the measured ones, but small ones can be far off, and in four salts with nearly degenerate d orbitals Fe's Mössbauer splittings were mostly 1.6 to 3 times too large."}, "notes": ["The gradients are for atoms at rest. Vzz is the tensor's principal value of largest size. A site's number counts its element's sites in the structure's order.", "The gradients are those of the magnetic state, whose order, uneven filling of the orbitals or slight distortion can give a site a gradient or an asymmetry that the structure's symmetry forbids. Where it makes a site's atoms differ, the largest is given.", "The remaining notes are on the crystal's structure and ground state.", "r²SCAN can choose the wrong magnetic order, or give one to a crystal that really has none."], "caution": "Some of these results are doubtful; see the notes after them.", "structure": {"cell": {"a": 6.393, "b": 6.991, "c": 7.39, "alpha": 74.31, "beta": 89.75, "gamma": 62.83}, "sites": [["Ag", "1a", 0, 0, 0], ["Ag", "2i", 0.2937, 0.4144, 0.1059], ["Ag", "2i", 0.3015, 0.3963, 0.7103], ["Pd", "2i", 0.2527, 0.0004, 0.4971], ["F", "2i", 0.0153, 0.0084, 0.6749], ["F", "2i", 0.0956, 0.3285, 0.4039], ["F", "2i", 0.0987, 0.2637, 0.9472], ["F", "2i", 0.3626, 0.7359, 0.0545], ["F", "2i", 0.4237, 0.6726, 0.5909], ["F", "2i", 0.4873, 0.9935, 0.313]], "relaxed_in": "r²SCAN", "starting_structure": "a calculated one from the Alexandria database"}, "values": {"sites": {"Ag1": {"Vzz_1e21_V_per_m2": -11.2, "asymmetry": 0.17, "Vzz_axis": "along c (towards a neighbouring F)"}, "Ag2": {"Vzz_1e21_V_per_m2": 5.51, "asymmetry": 0.2, "Vzz_axis": "at 86° to its shortest bond (to F)"}, "Ag3": {"Vzz_1e21_V_per_m2": 4.81, "asymmetry": 0.3, "Vzz_axis": "at 85° to its shortest bond (to F)"}, "Pd": {"Vzz_1e21_V_per_m2": null}, "F1": {"Vzz_1e21_V_per_m2": -13.3, "asymmetry": 0.88}, "F2": {"Vzz_1e21_V_per_m2": 18.0, "asymmetry": 0.07}, "F3": {"Vzz_1e21_V_per_m2": 10.4, "asymmetry": 0.21}, "F4": {"Vzz_1e21_V_per_m2": 10.3, "asymmetry": 0.22}, "F5": {"Vzz_1e21_V_per_m2": 18.1, "asymmetry": 0.07}, "F6": {"Vzz_1e21_V_per_m2": 9.32, "asymmetry": 0.8}}}, "ground_state": {"method": "r²SCAN", "program": "dft", "energy_above_hull_meV_per_atom": 53, "magnetic_order": "antiferromagnetic"}, "notes_on_the_results": {"notes": ["In 10²¹ V/m², Vzz comes out as −7.62 (asymmetry 0.15) at Pd. That isn't given as a value, since it's what is left of large parts that cancel, on which our codes have disagreed.", "By Löwdin's projections, Ag1's d orbitals hold 9.43 electrons, and dxy + dx²−y² − (dxz + dyz)/2 − dz² is −0.41, with z along the axis of Vzz; Ag2's d orbitals hold 9.91 electrons, and dxy + dx²−y² − (dxz + dyz)/2 − dz² is +0.01, with z along the axis of Vzz; Ag3's d orbitals hold 9.88 electrons, and dxy + dx²−y² − (dxz + dyz)/2 − dz² is −0.03, with z along the axis of Vzz. These counts move charge from anions to cations, so they compare only between sites with like neighbours, and to about 0.03 electron. A positive imbalance makes Vzz more positive, but uneven p orbitals, which aren't counted, often outweigh it.", "Where the asymmetry is near 1, Vzz's sign and axis say little.", "The remaining notes are on the crystal's structure and ground state.", "The crystal's relaxation began in space group C2/m with 19 atoms in the primitive cell, and didn't keep that symmetry.", "Without a U, the gap in r²SCAN of a compound with moments on an open d shell can be several times too narrow."]}, "run_times": {"this_property": ["r²SCAN single point with electric field gradients (38 atoms, 90 k-points, spin-polarised): 78 s on 16 vCPUs (AMD EPYC).", "r²SCAN single point (38 atoms, 90 k-points, spin-polarised): 1.9 min on 16 vCPUs (AMD EPYC).", "Together these used 52 vCPU-minutes."]}}